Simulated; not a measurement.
{"step": "NH* + O* → OH* + N*", "face": "Ni₂Al₃(10-11)", "about": "Part of a network of reactions for the thermal atomic layer deposition of Ni2Al3 on itself. The slab was cut from the crystal at rev-vdW-DF2's lattice (a = 4.023, c = 4.895 Å), and is 8.5 Å thick, with its lowest 56% of atoms held and Al outermost. In rev-vdW-DF2 it had the lowest surface energy of 27 endings of 9 low-index faces that aren't polar, each in its smallest cell, at chemical potentials midway between those of the film's equilibria with its two neighbouring solids. In rev-vdW-DF2's tests of this slab with Cl, CO and an adatom, a finer k-mesh than the energies' moved an energy of adsorption by up to 0.01 eV (0.9%), a wider cell (where the site was the same) by 0.01 eV (0.9%), and more held layers by 0.04 eV (2.9%), where the percentages are of those energies' mean size.", "method": "Plane-wave PAW DFT in our DFT code. rev-vdW-DF2 made the structures and vibrations, from starts that learned potentials proposed, and r²SCAN+rVV10, optB88-vdW and RPBE are single points on those structures. optB88-vdW is close kin to rev-vdW-DF2, so their agreement shows little, and RPBE has no dispersion, so it binds large fragments too weakly. A star marks what is adsorbed. Each fragment is alone in its cell on a clean face, where a film that grows is crowded and rough. Energies are electronic, with no zero-point energy unless they say so. The slab is Al60Ni30, with its lowest 50 atoms held, in a cell of 1.21 nm² by 25 Å, with a dipole correction. Its k-mesh is 2×2 shifted for structures and 3×3 for energies, which are extrapolated from a Gaussian smearing of 0.2 eV. Each energy had a search for lower electronic states. rev-vdW-DF2's also tested for a magnet, and the other methods have spin only where it found one. Wavenumbers are with the slab held still, so by the reduced mass the stretch of a bond to one of its atoms is too low, by up to about half where that atom is much the lighter. Reactants and products are each at their lowest found, and apart, from runs that aren't among those timed here. Atoms count as bonded within 1.22 times the sum of their covalent radii plus 0.1 Å, and hollows of different stacking aren't told apart.", "search": "The learned potential PET-MAD began 18 scans and 40 guesses with the bonds half made, and refined the lowest, which it also tried at 24 other places. Another learned potential climbed from 32 copies of the lowest tops. DFT tried 3 of the lowest paths, and a lower one may exist. Moves between sites and conformers are taken to be faster than the step. One calculator jumped between all these structures, which is the likely cause of any warning on its trajectory's energy.", "known_errors": ["Against 15 barriers of small molecules on Ru, Rh, Ir and NiAl, derived from measurements (three are those of functionals that match molecular beams, one of them RPBE), the mean absolute error was 0.41 eV (46% of the mean size) in rev-vdW-DF2, 0.50 (55%) in r²SCAN+rVV10, 0.35 (39%) in optB88-vdW and 0.16 (18%) in RPBE. On average rev-vdW-DF2 put the 7 from the gas 0.56 eV (77%) too low, the 5 splittings on the surface 0.29 eV (31%) too low and the 3 recombinations 0.28 eV (22%) too high. In rev-vdW-DF2, 29 differences between them of over 0.2 eV (0.87 on average) were 58% off, and 86% had the right sign. So rev-vdW-DF2 missed our pass mark (0.2 eV and 25%, with differences under 50% off and 85% right in sign). RPBE met it. Trends between faces are barely tested. No measured case had a halogen, a precursor or a large ligand, or was on Mo or a silicide.", "A random 162 steps were searched again on PET-MAD alone, about three times as hard and from another seed. In rev-vdW-DF2 its top was over 0.1 eV lower (about 14% of a typical barrier) in 24, and that much higher in 11. Only 10 of the lower ones were converged saddles that lead to the products, and those were at most 0.5 eV lower.", "As a test of the program alone, VASP made r²SCAN+rVV10 single points on the same structures for 1099 steps of smaller fragments without spin. Its barriers differed from our DFT code's by a mean 0.004 eV (0.6% of their mean size), and by at most 0.03."], "outcome": "The top is a saddle that was converged on DFT's forces, with a negative curvature along its mode. DFT relaxations from its two sides gave the structures before and after it. Those could stop at 0.05 eV/Å, so either may be a shelf and no true minimum.", "top_above_the_reactants_eV": {"rev-vdW-DF2": 1.85, "r²SCAN+rVV10": 1.92, "optB88-vdW": 1.87, "RPBE": 1.86, "range": "0.07 eV, 4% of their mean size (0.07 eV without RPBE)"}, "reaction_energy_eV": {"rev-vdW-DF2": 0.33, "r²SCAN+rVV10": 0.26, "optB88-vdW": 0.35, "RPBE": 0.22, "range": "0.13 eV, 45% of their mean size (0.09 eV without RPBE)", "signs": "agree"}, "rates": {"about": "By transition-state theory, at kT/h over the highest in free energy of the top and the two sides, with no tunnelling, diffusion or count of equivalent paths. Where two fragments meet, a constant is per site, and is to be multiplied by both coverages. The adsorbate's atoms vibrate harmonically on a rigid slab, with imaginary modes and those under 50 cm⁻¹ raised to that, which understates the entropy of what is loosely bound.", "°C": [200, 300, 400], "forward": {"rev-vdW-DF2_zero_point_change_to_the_top_eV": -0.1, "rev-vdW-DF2_prefactor_over_the_top_at_300_°C_per_s": "7.4e+12", "log10_rate_constant_per_s": {"rev-vdW-DF2": [-5.8, -2.6, -0.2], "r²SCAN+rVV10": [-6.6, -3.2, -0.8], "optB88-vdW": [-6.0, -2.7, -0.4], "RPBE": [-5.9, -2.6, -0.3], "range": [0.8, 0.6, 0.6], "range_without_RPBE": [0.8, 0.6, 0.6]}}, "backward": {"rev-vdW-DF2_zero_point_change_to_the_top_eV": -0.09, "rev-vdW-DF2_prefactor_over_the_top_at_300_°C_per_s": "3.3e+12", "log10_rate_constant_per_s": {"rev-vdW-DF2": [-2.7, 0.0, 1.8], "r²SCAN+rVV10": [-4.2, -1.3, 0.7], "optB88-vdW": [-2.6, 0.0, 1.9], "RPBE": [-3.9, -1.0, 1.0], "range": [1.6, 1.3, 1.2], "range_without_RPBE": [1.6, 1.3, 1.2]}}}, "in_rev-vdW-DF2": {"apart": {"NH*": "N to 3 Al", "O*": "O to 3 Al", "N*": "N to 4 Al", "OH*": "O to 2 Al"}, "along_the_path": {"before": {"eV_against_the_top_on_the_structures_mesh": -0.66, "parting_N1–H2_Å": 1.03, "forming_H2–O3_Å": 2.45, "bonded": "N to 3 Al; O to 2 Al"}, "top": {"eV_against_the_top_on_the_structures_mesh": 0.0, "parting_N1–H2_Å": 1.31, "forming_H2–O3_Å": 1.22, "bonded": "N to 3 Al; H to 1 Al; O to 2 Al"}, "after": {"eV_against_the_top_on_the_structures_mesh": -1.59, "parting_N1–H2_Å": 3.23, "forming_H2–O3_Å": 0.98, "bonded": "N to 4 Al; O to 2 Al"}}, "at_the_top": {"bonds_to_the_slab_Å": {"N1–Al(s)": [1.83, 1.85, 2.0], "H2–Al(s)": [1.98], "O3–Al(s)": [1.82, 1.92]}, "own_bonds_Å": {"N1–H2": 1.31, "H2–O3": 1.22}, "bader_charge_e": -3.23, "bader_charges_e": {"N1": -2.21, "H2": 0.53, "O3": -1.55}, "work_function_eV": {"clean": 3.87, "with_it": 4.13}, "largest_move_of_a_slab_atom_Å": 0.39, "wavenumbers_cm-1": "1291i 279 326 399 491 552 786 1254 1597", "structure_Å": "N1 0.00 0.00 0.81; H2 -1.07 0.14 1.55; O3 -2.27 0.02 1.42; Al(s) 1.33 -0.98 0.02; Al(s) 0.33 1.59 -0.08; Al(s) -1.49 -1.12 0.09; Al(s) -2.67 1.29 0.17"}}, "run_times": ["a search for a fragment's poses with the learned potential PET-MAD (92 atoms): 183 s on 16 vCPUs (Intel Xeon).", "a search for a step's saddles with the learned potential PET-MAD (93 atoms): 584 s on 16 vCPUs (AMD EPYC).", "rev-vdW-DF2 search for a saddle and its ends in our DFT code, with the learned potential PET-MAD choosing the steps (93 atoms): 1,089 s on 16 vCPUs (AMD EPYC).", "rev-vdW-DF2 relaxation of a slab in our DFT code (90 atoms): 31 s on 16 vCPUs (AMD EPYC).", "rev-vdW-DF2 single point on a slab in our DFT code, with a search for lower electronic states, 3 runs (90 to 93 atoms): 43 to 650 s each on 16 vCPUs (Intel Xeon).", "r²SCAN+rVV10 single point on a slab in our DFT code, with a search for lower electronic states, 2 runs (90 to 93 atoms): 135 to 185 s each on 16 vCPUs (AMD EPYC, Intel Xeon).", "optB88-vdW single point on a slab in our DFT code, with a search for lower electronic states, 2 runs (90 to 93 atoms): 32 to 43 s each on 16 vCPUs (AMD EPYC).", "RPBE single point on a slab in our DFT code, with a search for lower electronic states, 2 runs (90 to 93 atoms): 42 to 62 s each on 16 vCPUs (AMD EPYC, Intel Xeon).", "searches for saddles and their ends with a learned potential, and not DFT (93 atoms): 10 s on one shared H100.", "rev-vdW-DF2 force constants of an adsorbate by finite differences in our DFT code (93 atoms): 325 s on 16 vCPUs (Intel Xeon)."]}